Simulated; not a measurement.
{"formula": "LaOs4Sb12", "space_group": "Im-3", "property": "sound speeds, the Debye temperature, and rough estimates of the thermal conductivity", "method": {"name": "Christoffel's equation for sound, starting from the crystal as relaxed in PBEsol", "program": "dft", "run_in": "PBEsol", "by_quantity": ["Debye temperature, longitudinal speed of sound, transverse speed of sound: PBEsol, from the elastic constants"], "in_general": "The elastic constants, from strained cells in the ground state's own method, give the speeds and the Debye temperature. Cahill's model gives the conductivity of a glass, and Slack's formula a rough one for the crystal, with no scattering calculated and the anharmonicity guessed from Poisson's ratio. In our test on 51 measured crystals, with r²SCAN's elastic constants, Slack's was typically off by a factor of 2.6, either way. The ground state's own program gives the stresses. Our own scripts fit the elastic constants to them, and apply the published formulas."}, "structure": {"cell": {"a": 9.307}, "sites": [["La", "2a", 0, 0, 0], ["Os", "8c", 0.25, 0.25, 0.25], ["Sb", "24g", 0, 0.1573, 0.3402]], "relaxed_in": "PBEsol", "starting_structure": "a calculated one from the Materials Project"}, "values": {"longitudinal_sound_speed_of_a_polycrystal_in_km/s": 4.41, "shear_sound_speed_of_a_polycrystal_in_km/s": 2.44, "Debye_mean_of_the_sound_speeds_in_km/s": 2.69, "highest_sound_speed_in_any_direction_in_km/s": 4.81, "lowest_sound_speed_in_any_direction_in_km/s": 2.14, "acoustic_impedance_of_a_polycrystal_in_MRayl": 42.9, "Debye_temperature_from_the_elastic_constants_in_K": 279, "least_lattice_thermal_conductivity_at_300_K_by_Cahill's_model_in_W/(m_K)": 0.59, "lattice_thermal_conductivity_at_300_K_by_Slack's_formula_in_W/(m_K)": null}, "notes_on_the_results": {"notes": ["Sound, from the elastic constants by the DFT code's PBEsol: in a polycrystal 4.41 km/s lengthwise and 2.44 in shear, from a bulk modulus of 112 GPa, a shear modulus of 57.8 GPa and a density of 9.73 g/cm³. Its acoustic impedance is 42.9 MRayl.", "The three waves' speeds in km/s are 4.81, 2.14 and 2.14 along a. Over all directions they range from 2.14 to 4.81.", "Debye temperature: 279 K, from a mean speed of 2.69 km/s, which is over the single crystal's directions and weights the slowest waves most.", "Cahill's model gives 0.59 W/(m K) at 300 K for the conductivity that its lattice would have as a glass, which is roughly the least that it could have.", "In PBEsol it is a metal, whose electrons carry and scatter heat, so Slack's estimate is left out."]}, "run_times": {"this_calculation": ["PBEsol relaxation in a fixed cell for the elastic constants, 2 runs (17 atoms, 9×9×9 k-mesh, 5 steps): 2.9 to 6.1 min each on 16 vCPUs."]}}